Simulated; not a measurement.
{"material": "amorphous SiO₂/largely crystalline HfO₂ with an oxide layer of 75% Ga and 25% Sm", "family": "dipole layers between amorphous silica and largely crystalline hafnia", "design": {"dopant": "Ga", "codopant": "Sm", "share": 25}, "added_cations_1e14_per_cm2": {"Ga": 5.44, "Sm": 1.81}, "method": "Learned potentials made this structure. NEP89 quenched the two films, and PET-MAD relaxed them, and then, with every mass set to 25 u, melted the middle of the stack at 5000 K, held it at 3200 K for 4.5 ps, cooled it to 1400 K in 9 ps and then to 100 K, and relaxed it. r²SCAN in our DFT code at 500 eV (PAW, Γ point, dipole correction) then relaxed it for up to 12 steps, towards 0.12 eV/Å. Atoms tagged 0 stayed where the potentials put them, and those tagged 2 moved as one body. The undoped stacks' and crystalline oxides' values were calculated beforehand in our DFT code, with the same PAW files. A threshold shift is the vacuum step of a blank, which is the same stack with a layer of HfO₂, less this stack's. The learned potential is poor for open 4f shells, so it melted Y in place of Sm, and only the DFT relaxation tells the two apart. There Sm is trivalent, with its 4f electrons held in the core, so their levels are left out of the gap.", "check_against_measurements": "This method missed its check: for six elements, differences between mean shifts were 0.32 V off, where 0.25 was allowed and predicting no change gives 0.44. That supports a large change's direction, and not its size. The other quantities are unchecked. No measured shift was compared for Ga. No measured shift was compared for Sm.", "limits": "There is no silicon channel, gate metal or fixed charge, and the layer was put at the interface by hand. The potentials have no explicit long-range electrostatics. PET-MAD's energies favour large dipoles more than r²SCAN's do, so it probably exaggerates differences between layers. The slab's free faces can set its gap. The melt's height is fixed by an assumed volume for each oxide, which the added thickness mostly repeats.", "note": "This is one small glass. Its step scatters from glass to glass by 0.6 to 1.2 V, depending on the layer, so only the mean of many is a prediction. A state's shares are as our DFT code divides it among the atoms, and another division would give other shares.", "caution": "Some of these results are doubtful; see the notes after them.", "zero_of_the_shifts": "The blank only adds HfO₂ to HfO₂, which should shift nothing, yet its vacuum step lies 0.26 ± 0.05 V from that of the stack with no layer, for an unknown cause. So the zero of these shifts is unsure by about that much, and those from the blank were mostly more negative than the measured ones. This layer's mean shift is negative from the blank and positive from the stack with no layer, so the calculation doesn't show which way it moves a threshold.", "threshold_shift_of_all_cells_V": {"mean": -0.118, "standard_error": 0.086, "cells": 127, "mean_from_the_stack_with_no_layer": 0.145}, "r2SCAN": {"vacuum_step_hafnia_less_silica_eV": -2.29, "slab_gap_eV": 3.711, "highest_filled_state_shares": {"O": 0.95, "Si": 0.02, "Hf": 0.01, "Ga": 0.01, "Sm": 0.01}, "lowest_empty_state_shares": {"O": 0.53, "Si": 0.02, "Hf": 0.14, "Ga": 0.29, "Sm": 0.01}, "threshold_shift_V": 0.719, "largest_force_left_eV_per_angstrom": 0.033, "dopants": {"Ga": {"effective_coordination_number": 3.69, "oxygen_bond_angstrom": 1.843, "share_of_its_oxygens_on_Si": 0.5, "share_of_its_oxygens_on_Hf": 0.55}, "Sm": {"effective_coordination_number": 4.54, "oxygen_bond_angstrom": 2.292, "share_of_its_oxygens_on_Si": 0.45, "share_of_its_oxygens_on_Hf": 0.64}}, "Si_O_Si_bridges": 37, "oxygens_on_one_Si": 22, "O_O_bonds": 0}, "structure_from_the_learned_potentials": {"cell_angstrom": [10.5, 10.5, 29.0], "elements": "O Si Si O O Si Si O O Si O O O O O O Si Si O O O O O Si O O O O O Si O O Si Si Si O O O O O Si O Si O O Si O Si O O O O O O Si Si Si O Si O Si O O O O O Si Si Si O O O O O O O Hf O O Hf Hf O Hf O Hf O O Hf O O O Hf O O Hf O Hf O O Hf O O O O Hf O O O Hf Hf O O O Hf O Hf O Hf O O O Hf O Hf O Hf O O O Hf O O Hf O O Hf O Hf O O O Hf O O Ga O Ga Ga O O O Ga O O O O Ga O O Sm O Sm Ga O", "tags": "01110110100100100000110011110000010110001101001101000110001101001101100012212112121121211212222111121122221221122221211121122112121112212211212211111111111111111111", "positions_angstrom": [[3.617, 1.126, 7.449], [7.902, 3.49, 13.663], [7.181, 2.14, 11.203], [8.181, 1.19, 10.338], [2.63, 7.328, 5.622], [1.681, 6.888, 13.758], [1.539, 1.234, 10.905], [6.095, 4.151, 5.859], [8.105, 6.865, 15.646], [1.507, 3.139, 6.245], [9.418, 0.23, 6.076], [1.479, 7.985, 9.918], [2.141, 4.634, 6.006], [0.182, 6.115, 6.068], [6.116, 2.849, 10.215], [10.441, 2.784, 5.913], [6.279, 2.517, 6.05], [1.749, 6.162, 6.398], [7.219, 9.412, 6.928], [8.988, 1.961, 7.999], [1.874, 10.237, 11.463], [8.001, 3.276, 12.044], [2.459, 2.173, 5.348], [8.832, 9.543, 7.029], [1.73, 5.401, 13.178], [10.074, 8.581, 16.561], [3.997, 8.721, 10.745], [8.958, 7.357, 11.116], [9.32, 8.074, 6.633], [2.61, 7.685, 8.718], [4.846, 8.746, 6.389], [6.202, 2.205, 7.648], [6.778, 5.261, 6.85], [6.836, 7.139, 14.636], [9.443, 6.507, 7.004], [0.247, 1.116, 9.926], [6.47, 1.237, 12.325], [1.699, 2.822, 7.84], [9.465, 6.393, 8.636], [7.808, 2.2, 5.598], [0.098, 4.015, 16.76], [6.126, 7.118, 11.069], [3.26, 8.761, 6.166], [7.399, 6.711, 13.182], [5.09, 1.649, 5.333], [9.194, 1.832, 6.374], [2.792, 1.666, 9.941], [2.984, 9.185, 11.936], [9.324, 9.931, 8.527], [7.473, 9.188, 12.221], [3.969, 6.852, 9.032], [2.619, 8.9, 7.643], [6.53, 4.688, 8.35], [8.256, 2.043, 14.41], [4.02, 0.429, 14.241], [3.077, 2.262, 8.476], [6.088, 8.315, 7.295], [6.265, 6.781, 6.805], [7.534, 7.628, 11.803], [1.329, 2.232, 12.126], [3.602, 1.123, 5.818], [3.964, 9.984, 12.976], [8.343, 5.433, 6.505], [1.749, 6.509, 8.006], [3.626, 4.424, 15.109], [0.962, 4.051, 18.114], [5.746, 3.326, 8.727], [9.32, 0.941, 9.227], [5.034, 7.69, 10.027], [5.972, 8.356, 8.928], [3.092, 10.142, 5.315], [4.138, 3.494, 8.576], [5.696, 0.865, 18.773], [0.287, 7.856, 21.661], [0.336, 9.608, 23.616], [9.118, 3.402, 17.084], [1.702, 9.606, 22.141], [0.128, 7.318, 13.971], [5.995, 9.117, 17.257], [6.95, 2.599, 22.16], [0.433, 0.828, 19.415], [5.539, 0.854, 21.671], [3.879, 6.053, 16.223], [4.447, 9.215, 19.784], [9.542, 4.35, 23.252], [9.42, 2.031, 19.334], [8.394, 9.604, 23.681], [7.749, 0.814, 19.38], [7.312, 6.456, 20.034], [8.062, 4.349, 21.873], [4.148, 2.829, 19.509], [6.95, 6.1, 22.159], [3.137, 9.604, 23.675], [8.396, 6.103, 23.681], [1.701, 2.605, 22.138], [7.094, 9.456, 20.106], [6.034, 7.992, 19.022], [1.798, 2.29, 20.031], [0.53, 0.638, 17.29], [6.954, 9.601, 22.155], [8.071, 0.534, 17.337], [3.259, 0.376, 17.988], [5.58, 2.599, 23.632], [5.535, 4.349, 21.673], [1.7, 6.106, 22.141], [2.816, 7.856, 21.857], [9.542, 9.869, 19.638], [8.065, 7.851, 21.868], [9.54, 7.852, 23.251], [2.503, 4.17, 19.34], [6.587, 4.549, 18.042], [5.536, 7.845, 21.672], [8.395, 2.599, 23.685], [9.542, 0.853, 23.25], [5.581, 6.098, 23.632], [7.296, 0.018, 13.662], [0.285, 4.355, 21.66], [3.947, 0.782, 19.868], [3.232, 10.303, 15.568], [8.9, 10.325, 14.995], [0.338, 2.605, 23.617], [5.035, 0.329, 16.94], [7.1, 2.59, 20.083], [4.284, 4.353, 23.253], [5.58, 9.602, 23.622], [8.998, 7.925, 19.893], [2.261, 6.103, 20.011], [2.819, 0.854, 21.855], [4.348, 7.12, 18.25], [4.284, 7.852, 23.253], [7.959, 7.994, 18.197], [5.478, 6.567, 15.234], [9.375, 1.513, 16.082], [2.815, 4.358, 21.857], [0.336, 6.103, 23.618], [2.895, 7.963, 19.443], [0.29, 0.859, 21.659], [4.285, 0.852, 23.252], [0.56, 2.942, 15.601], [10.185, 6.651, 18.994], [8.067, 0.852, 21.865], [8.152, 8.966, 16.428], [3.138, 2.605, 23.668], [3.138, 6.106, 23.673], [5.184, 3.499, 18.115], [1.903, 8.244, 17.685], [0.309, 7.172, 17.352], [1.917, 9.978, 16.91], [5.16, 2.38, 16.599], [2.466, 6.972, 15.23], [5.56, 0.444, 14.85], [10.257, 7.406, 9.88], [3.643, 4.647, 17.781], [9.089, 4.486, 14.095], [0.085, 5.602, 16.266], [6.848, 8.767, 14.75], [9.518, 6.116, 14.676], [3.692, 2.001, 14.037], [1.91, 9.787, 20.034], [1.871, 3.422, 13.789], [6.405, 3.868, 14.136], [8.239, 4.265, 19.215], [4.953, 3.178, 14.918], [2.379, 7.946, 12.743]]}, "structure_after_r2SCAN": {"cell_angstrom": [10.5, 10.5, 29.0], "elements": "O Si Si O O Si Si O O Si O O O O O O Si Si O O O O O Si O O O O O Si O O Si Si Si O O O O O Si O Si O O Si O Si O O O O O O Si Si Si O Si O Si O O O O O Si Si Si O O O O O O O Hf O O Hf Hf O Hf O Hf O O Hf O O O Hf O O Hf O Hf O O Hf O O O O Hf O O O Hf Hf O O O Hf O Hf O Hf O O O Hf O Hf O Hf O O O Hf O O Hf O O Hf O Hf O O O Hf O O Ga O Ga Ga O O O Ga O O O O Ga O O Sm O Sm Ga O", "tags": "01110110100100100000110011110000010110001101001101000110001101001101100012212112121121211212222111121122221221122221211121122112121112212211212211111111111111111111", "positions_angstrom": [[3.617, 1.126, 7.449], [8.061, 3.432, 13.623], [7.207, 2.124, 11.186], [8.191, 1.16, 10.327], [2.63, 7.328, 5.622], [1.788, 6.883, 13.758], [1.559, 1.19, 10.873], [6.095, 4.151, 5.859], [8.199, 6.761, 15.599], [1.507, 3.139, 6.245], [9.418, 0.23, 6.076], [1.504, 7.961, 9.937], [2.141, 4.634, 6.006], [0.182, 6.115, 6.068], [6.13, 2.841, 10.217], [10.441, 2.784, 5.913], [6.279, 2.517, 6.05], [1.749, 6.162, 6.398], [7.219, 9.412, 6.928], [8.988, 1.961, 7.999], [1.922, 10.202, 11.426], [8.057, 3.254, 12.003], [2.459, 2.173, 5.348], [8.832, 9.543, 7.029], [1.925, 5.444, 13.092], [10.194, 8.463, 16.509], [4.053, 8.686, 10.768], [9.007, 7.302, 11.115], [9.32, 8.074, 6.633], [2.61, 7.685, 8.718], [4.846, 8.746, 6.389], [6.202, 2.205, 7.648], [6.778, 5.261, 6.85], [6.929, 7.077, 14.601], [9.443, 6.507, 7.004], [0.259, 1.088, 9.913], [6.545, 1.216, 12.339], [1.699, 2.822, 7.84], [9.465, 6.393, 8.636], [7.808, 2.2, 5.598], [0.204, 3.913, 16.748], [6.161, 7.042, 11.021], [3.26, 8.761, 6.166], [7.433, 6.638, 13.137], [5.09, 1.649, 5.333], [9.194, 1.832, 6.374], [2.81, 1.654, 9.935], [3.055, 9.199, 11.936], [9.324, 9.931, 8.527], [7.498, 9.12, 12.17], [3.969, 6.852, 9.032], [2.619, 8.9, 7.643], [6.53, 4.688, 8.35], [8.426, 1.973, 14.337], [4.181, 0.422, 14.206], [3.077, 2.262, 8.476], [6.088, 8.315, 7.295], [6.265, 6.781, 6.805], [7.562, 7.553, 11.758], [1.342, 2.16, 12.112], [3.602, 1.123, 5.818], [4.062, 10.039, 12.912], [8.343, 5.433, 6.505], [1.749, 6.509, 8.006], [3.809, 4.403, 15.101], [1.034, 3.952, 18.125], [5.746, 3.326, 8.727], [9.33, 0.933, 9.214], [5.055, 7.656, 10.016], [5.972, 8.356, 8.928], [3.092, 10.142, 5.315], [4.138, 3.494, 8.576], [5.832, 0.754, 18.753], [0.436, 7.738, 21.64], [0.485, 9.489, 23.595], [9.214, 3.311, 17.022], [1.851, 9.487, 22.12], [0.219, 7.249, 13.949], [6.114, 9.029, 17.222], [7.1, 2.48, 22.139], [0.573, 0.71, 19.374], [5.688, 0.735, 21.65], [3.986, 6.008, 16.221], [4.579, 9.097, 19.766], [9.691, 4.231, 23.231], [9.568, 1.908, 19.277], [8.543, 9.485, 23.66], [7.887, 0.699, 19.342], [7.461, 6.377, 20.014], [8.211, 4.23, 21.852], [4.272, 2.721, 19.47], [7.099, 5.981, 22.138], [3.286, 9.485, 23.654], [8.545, 5.984, 23.66], [1.85, 2.486, 22.117], [7.233, 9.341, 20.083], [6.166, 7.894, 18.966], [1.94, 2.161, 20.007], [0.671, 0.526, 17.256], [7.103, 9.482, 22.134], [8.194, 0.445, 17.295], [3.41, 0.268, 17.964], [5.729, 2.48, 23.611], [5.684, 4.23, 21.652], [1.849, 5.987, 22.12], [2.966, 7.738, 21.836], [9.675, 9.768, 19.614], [8.214, 7.732, 21.847], [9.69, 7.733, 23.23], [2.615, 4.058, 19.313], [6.672, 4.516, 18.02], [5.685, 7.726, 21.652], [8.544, 2.48, 23.664], [9.692, 0.734, 23.229], [5.73, 5.979, 23.611], [7.426, -0.044, 13.606], [0.434, 4.236, 21.639], [4.091, 0.672, 19.845], [3.391, 10.289, 15.53], [9.04, 10.247, 14.959], [0.487, 2.486, 23.596], [5.186, 0.259, 16.903], [7.244, 2.464, 20.069], [4.433, 4.234, 23.232], [5.729, 9.483, 23.601], [9.123, 7.826, 19.851], [2.402, 5.987, 19.99], [2.968, 0.735, 21.834], [4.469, 7.022, 18.225], [4.433, 7.734, 23.232], [8.095, 7.916, 18.158], [5.565, 6.568, 15.238], [9.513, 1.42, 16.027], [2.964, 4.239, 21.836], [0.486, 5.984, 23.597], [3.021, 7.859, 19.416], [0.439, 0.74, 21.638], [4.434, 0.733, 23.231], [0.695, 2.824, 15.624], [10.33, 6.579, 18.943], [8.216, 0.733, 21.844], [8.291, 8.888, 16.384], [3.287, 2.486, 23.647], [3.287, 5.988, 23.652], [5.296, 3.431, 18.094], [2.04, 8.182, 17.662], [0.47, 7.08, 17.295], [2.086, 9.91, 16.866], [5.312, 2.312, 16.582], [2.535, 6.911, 15.259], [5.718, 0.377, 14.818], [10.298, 7.356, 9.876], [3.731, 4.565, 17.764], [9.295, 4.406, 13.998], [0.204, 5.49, 16.235], [6.992, 8.706, 14.715], [9.626, 6.034, 14.649], [3.885, 1.998, 14.019], [2.049, 9.678, 20.016], [1.968, 3.413, 13.745], [6.611, 3.856, 14.196], [8.419, 4.197, 19.175], [5.131, 3.155, 14.912], [2.474, 8.025, 12.842]]}, "notes_on_the_results": {"known_limit": "Where our DFT code holds a lanthanide's 4f shell in the core, it uses pslibrary's PAW files with an added f projector. That projector was set by agreement with VASP, so a repeat in VASP isn't wholly independent. "}, "run_times": ["melt and quench of 2 cells with the learned potential PET-MAD, 64 runs (164 atoms): 2,119 to 5,181 s each on 4 vCPUs (AMD EPYC, Intel Xeon).", "r²SCAN relaxation in our DFT code, 128 runs (164 atoms): 123 to 855 s each on 16 vCPUs (AMD EPYC, Intel Xeon).", "HSE06 single point in our DFT code, 4 runs (164 atoms): 440 to 937 s each on 16 vCPUs (AMD EPYC, Intel Xeon)."]}